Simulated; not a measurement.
{"formula": "RbK3Sb2O5", "space_group": "Cm", "property": "spin–orbit splittings at the band edges", "method": {"name": "r²SCAN with spin–orbit coupling", "program": "dft", "known_error": "In our tests on 11 semiconductors with no atom heavier than tellurium, r²SCAN's split-off energies were typically 5% under the measured ones (in Carrier and Wei, arXiv:cond-mat/0403409), while its gaps are usually too narrow, and its spin splittings have had only one test against measurement (Sakano et al., arXiv:1205.3005)."}, "notes": ["The bands, and so the gap, were made self-consistent with spin–orbit coupling, with no atom moved.", "Coordinates of k are in the reciprocal axes of the conventional cell.", "The remaining notes are on the crystal's structure and ground state.", "The gap in r²SCAN is typically 20 to 30% too narrow, by our tests."], "values": {"r²SCAN_gap_without_the_coupling_eV": 3.45, "r²SCAN_gap_with_the_coupling_eV": 3.42, "valence_top_at": "zone-boundary point k = (1, 0, 0)", "conduction_bottom_at": "near k = (0.25, 0.31, −0.48)", "valence_spin_splitting_meV": 0, "valence_spin_splitting_coefficient_α_eV_Å": "under 0.05", "conduction_spin_splitting_meV": 43}, "structure": {"cell": {"a": 9.71, "b": 6.525, "c": 7.675, "beta": 98.29}, "sites": [["Rb", "2a", 0, 0, 0], ["K", "2a", 0.0019, 0, 0.507], ["K", "2a", 0.332, 0, 0.3662], ["K", "2a", 0.6592, 0, 0.6406], ["Sb", "2a", 0.3566, 0, 0.8385], ["Sb", "2a", 0.6646, 0, 0.1924], ["O", "2a", 0.5575, 0, 0.9494], ["O", "4b", 0.0794, 0.2756, 0.2961], ["O", "4b", 0.3739, 0.2245, 0.6832]], "relaxed_in": "r²SCAN", "starting_structure": "a calculated one from the Open Quantum Materials Database"}, "ground_state": {"method": "r²SCAN", "program": "dft", "energy_above_hull_meV_per_atom": 16, "magnetic_order": "none"}, "notes_on_the_results": {"notes": ["Without the coupling, neither edge is a threefold level that lies clear of the other bands, so no split-off energy is given.", "Spins at the valence edge: the band's two branches lie within 1 meV of each other. Near the zone-boundary point k = (1, 0, 0) they have no splitting that is linear in k, or one with a coefficient under 0.05 eV Å. The fit gives about 0.025, which is too small to be resolved here.", "Spins at the conduction edge: the band's two branches lie 43 meV apart. The edge is a valley away from the k-points at which time reversal makes them meet, so it has no linear coefficient. Of such points the band comes nearest to the edge at Γ, 52 meV higher, near which its branches part by 2αk, with α of 0.06 eV Å across [2 0 −3] and next to nothing along it."]}, "run_times": {"this_property": ["r²SCAN+SOC single point with band energies (11 atoms, 48 k-points, with a search for the band edges over many further k-points): 40 s on 16 vCPUs (Intel Xeon)."]}}